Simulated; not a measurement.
{"reaction": "[MoO₂(OH)₂(H₂O)] + C₆H₆O₂ ⇌ [MoO₂(C₆H₅O₂)(OH)(H₂O)] + H₂O", "what": "Exchange of hydroxide, oxide or water for C₆H₆O₂, to give Mo(VI) with 1 × catecholate, at a net charge of 0", "ligand": {"name": "catecholate", "as_a_neutral_molecule": "C₆H₆O₂", "SMILES_without_its_movable_protons,_and_with_its_donors_numbered": "[O-:1]c1ccccc1[O-:2]"}, "about": "An equilibrium in water at 25 °C and infinite dilution, of the sort that decides what wet etches, cleans and polishes dissolve and keep in solution. A complex here has one central atom, and is given in its lowest form found, with whatever number of bound waters that has. Ions and ligands are crossed to fill series, so many of these species would really precipitate, polymerise or react further, or form too slowly to be seen, and none of that is considered.", "series": ["Exchange of hydroxide, oxide or water for C₆H₆O₂, to give M(VI) with 1 × catecholate, at a net charge of 0", "Exchange of hydroxide, oxide or water for L, with a charge of 0, to give Mo(VI) with 1 × L, at a net charge of 0", "Exchange of hydroxide, oxide or water for C₆H₆O₂, to give Mo(VI) with n × catecholate, at a net charge of 0", "Exchange of hydroxide, oxide or water for C₆H₆O₂, to give Mo(VI) with 1 × catecholate, at a net charge of q"], "method": {"solvent": "There are two models of the water, both inside a continuum. The fuller one gives each solute 12 explicit outer waters, beyond any that are bound to its centre. The other has no outer waters. The continuum has no hydrogen bonds, and hydrates small or highly charged ions too weakly, so without outer waters a reaction that neutralises charge is often too favourable by many powers of ten.", "structures": "The learned potential OrbMol-v2, with a cheap continuum and corrections from DFT, searched the number of bound waters, the donors, the protons' places, the shape and the conformation. The lowest forms were then relaxed in B3LYP-D4 by PySCF, in C-PCM water with SMD's radii, with def2-SVP on H to F, def2-TZVP on heavier atoms (less the main groups' f functions), and diffuse functions on N, chalcogens and halogens. They were ranked by their free energy in ωB97M-V, the main method, less 8 kJ/mol for each bound water, which is our estimate of its gain from outer waters. The lowest was given outer waters, as were any close second and any likely form with one or two more bound waters, which may last only among outer ones. The lowest of those was then taken, by that method and the potential's vibrations, or by DFT's own where those were in doubt. It's used in every method. The model with no outer waters uses the form from which that cluster was begun, which needn't be its own lowest. Except under its clusters, a species is described below as it is with no outer waters.", "outer_waters": "The learned potential searched about 250 arrangements of the outer waters on that form, and B3LYP-D4 relaxed the whole of the likeliest cluster in which the solute keeps its protons and ligands. Its vibrations are from one-sided differences of DFT's forces, less the potential's estimate of their anharmonic error. A solute X has the chemical potential of X(H₂O)₁₂, less that of (H₂O)₁₂ at a twelfth of the liquid's concentration. One minimum so stands for the liquid's many arrangements. Bound waters may come off as it relaxes, which leaves more than 12 outer ones, and those further ones are subtracted at water's own chemical potential. The solute's conformation isn't searched again among the waters, so it may keep an inner hydrogen bond that they would really open. A free ligand, or an ion with only water's ligands, usually has the mean of two or three independent searches. Any CCSD(T) value with outer waters is ωB97M-V's, plus what CCSD(T) changes in the reaction without them, in which each proton is for this counted as H₃O⁺ less H₂O. There is none if a species has another form among the waters.", "free_energies": "All methods share the terms for nuclear motion: a rigid rotor with B3LYP-D4's unscaled harmonic vibrations, from differences of its forces, with Grimme's free-rotor entropy for modes under about 100 cm⁻¹. Small imaginary wavenumbers, which waters' nearly free turns often give, count as real. The terms include the spin's multiplicity and the symmetry number, which for a complex and its clusters is that of its donors on the nearest ideal polyhedron, halved if it's chiral and its ligand isn't. A linear complex has the whole molecule's, if that is larger. Other forms, conformers and orbital degeneracy aren't counted. Solutes are at 1 mol/L, and water is the pure liquid.", "stand_ins": "So it searched again, with a closed-shell element standing in for the centre, for the outer waters of [MoO₂(OH)₂(H₂O)], and for the outer waters of [MoO₂(C₆H₅O₂)(OH)(H₂O)]. DFT relaxed both results with the real element, and the second was taken if it was clearly lower or a new form.", "energies": "Final energies are single points by PySCF, in the def2-TZVPD basis with density fitting, in SMD's continuum of water at 25 °C, with SMD18's radii for Br and I and at least 2 Å for each metal. Elements past Kr have def2's scalar-relativistic core potentials, and there is no other relativity, no spin–orbit coupling and no counterpoise correction. The second continuum is C-PCM, with 1.2 times the van der Waals radii (1.32 Å for H, and at least 2.4 Å for metals) and no surface tensions. The values in a vacuum are on the same structures. There most ions with two or more negative charges don't bind their last electrons, which only the basis holds in. CCSD(T) is a composite estimate of its basis limit in a vacuum, with ωB97M-V's solvation energy added: Hartree–Fock in quadruple zeta, MP2's correlation extrapolated from triple and quadruple zeta (both by PySCF), and Psi4's DLPNO-CCSD(T) less its local MP2 in triple zeta, with its normal cut-offs, but for a tight one on pairs and looser ones on triples. The bases are jun-cc-pV(n+d)Z for H, B to F and Al to Cl, cc-pwCVnZ for the d block, and aug-cc-pwCVnZ less its highest diffuse shell for the heavier p block, with core potentials from Cu on. The d block's outer cores and the heavier p block's d shells are correlated, and other cores are frozen. On 14 small reactions of ours, the local approximation was 0.014 eV (0.6% of their mean size) from canonical CCSD(T) on average, and at most 0.04 eV (3%), and bound every complex a little too weakly. The local approximation can err more for a metal's oxo ions than for other species. On seven such reactions it was within 0.04 eV of canonical CCSD(T) for four, and off by 1.0, 2.2 and 2.3 powers of ten for the rest, the last being for HMnO₄'s pKa with no outer waters, which it puts at −2.0 against the canonical −4.3 (about 50% off).", "water": "With outer waters, a water molecule's chemical potential is the step from (H₂O)₁₂ to (H₂O)₁₃, by the means of about 16 searches of each. Without them, it's that of one molecule in the continuum, at 55.34 mol/L.", "properties": "Charges, spins and Wiberg's bond orders are of ωB97M-V's orbitals in SMD, in intrinsic atomic orbitals that are built on the free atoms' Hartree–Fock orbitals. The frontier levels are that calculation's too, where the lowest empty one is often a diffuse state, and the dipole is about the centre of mass.", "tests": "Of 464 species that were searched again with twice the starts, 13 came out over 14 kJ/mol lower with outer waters, which is 2.5 powers of ten in a constant, and 13 as much higher. The largest fall was 25 kJ/mol. Of 925 searches of outer waters on ions that had several, 1 ended over 25 kJ/mol above their middle one, or the lower of two. Such a stray is left out, but wouldn't be noticed in a complex with a ligand, which nearly always has only one. In 189 reactions with no outer waters, ωB97M-V/def2-QZVPPD was 2.9 kJ/mol from the main method on average (4.2% of their free energies' mean size). In 189 reactions with no outer waters, ωB97M-V by Psi4 was 0.9 kJ/mol from the main method on average (1.3% of their free energies' mean size).", "runs": "The runs below include those on rival forms, whose warnings needn't apply to the forms that are used."}, "results": [{"model": "with 12 outer waters", "equation": "[MoO₂(OH)₂(H₂O)] + C₆H₆O₂ ⇌ [MoO₂(C₆H₅O₂)(OH)(H₂O)] + H₂O", "known_error": "We found too few measured constants of this sort to check it. As a rough guide, this is the check of our binding constants. Against 553 binding constants that were measured, or follow from measured constants, ωB97M-V's values with 12 outer waters were 2.5 powers of ten off on average (50% of their mean size), with a mean error of +1.8.", "scatter": "Independent searches of one solute's outer waters scatter by about 6 kJ/mol, which here is a standard deviation of about 1.4 in the value.", "log₁₀ K of exchange": {"ωB97M-V": 7.3, "PBE0-D3(BJ)": 7.0, "r²SCAN-D4": 7.4}}, {"model": "with no outer waters", "equation": "[MoO₂(OH)₂(H₂O)] + C₆H₆O₂ ⇌ [MoO₂(C₆H₅O₂)(OH)(H₂O)] + H₂O", "known_error": "We found too few measured constants of this sort to check it. As a rough guide, this is the check of our binding constants. Against 553 binding constants that were measured, or follow from measured constants, ωB97M-V's values with no outer waters were 9.3 powers of ten off on average (185% of their mean size), with a mean error of +9.3.", "log₁₀ K of exchange": {"ωB97M-V": 0.3, "PBE0-D3(BJ)": 0.1, "r²SCAN-D4": 0.9, "LC-ωPBE-D3(BJ)": 0.8}, "in_another_continuum": {"ωB97M-V in C-PCM": 0.8}}], "free_energy's_parts_kJ_per_mol": {"ωB97M-V energy in a vacuum": -15.5, "ωB97M-V SMD solvation": -6.7, "B3LYP-D4 nuclear motion, with spin and symmetry": 20.6, "total with no outer waters": -1.6, "ωB97M-V change to the model with outer waters": -39.8, "total with 12 outer waters": -41.4}, "species": [{"species": "[MoO₂(OH)₂(H₂O)]", "spin": "singlet", "coordination_number": 5, "shape": "distorted trigonal bipyramidal", "opposite_each_other": ["H₂O and O"], "bonds_to_the_centre": [{"donor": "O", "B3LYP-D4_lengths_Å": [1.7, 1.703], "ωB97M-V_bond_orders": [1.75, 1.68]}, {"donor": "OH", "B3LYP-D4_lengths_Å": [1.896, 1.897], "ωB97M-V_bond_orders": [0.8, 0.8]}, {"donor": "H₂O", "B3LYP-D4_lengths_Å": [2.483], "ωB97M-V_bond_orders": [0.14]}], "ωB97M-V_charges_e": {"Mo": 1.93, "O, on average": -0.63, "OH, on average": -0.39, "H₂O": 0.1}, "most_positive_proton": {"on": "O", "ωB97M-V_charge_e": 0.43, "B3LYP-D4_bond_length_Å": 0.971}, "ωB97M-V_levels_eV": {"highest filled": -11.196, "lowest empty": 0.038}, "ωB97M-V_dipole_D": 10.47, "ωB97M-V_SMD_solvation_energy_kJ_per_mol": -120.3, "CCSD_T1_diagnostic": 0.0241, "B3LYP-D4_zero_point_energy_kJ_per_mol": 149.5, "symmetry_number": 1, "searched": {"relaxations by the learned potential": 264, "constitutions ranked by DFT": 19, "forms that DFT began to relax": 7}, "other_forms": [{"form": "[MoO₂(OH)₂]", "spin": "singlet", "shape": "tetrahedral", "donors": {"O": 2, "OH": 2}, "free_energy_above_it_with_no_outer_waters_kJ_per_mol": {"ωB97M-V": -6.1, "PBE0-D3(BJ)": -9.2, "r²SCAN-D4": -2.3, "LC-ωPBE-D3(BJ)": -9.4}}, {"form": "[MoO₂(OH)₂(H₂O)₂]", "spin": "singlet", "shape": "octahedral", "donors": {"O": 2, "OH": 2, "H₂O": 2}, "free_energy_above_it_with_no_outer_waters_kJ_per_mol": {"ωB97M-V": 10.7, "PBE0-D3(BJ)": 14.3, "r²SCAN-D4": 7.0, "LC-ωPBE-D3(BJ)": 12.9}}], "forms_compared_with_outer_waters": {"about": "Each is from its own search, and as DFT left it. Their free energies are by ωB97M-V and the learned potential's vibrations, and are unsure by about 10 kJ/mol. ", "forms": [{"form": "[MoO₂(OH)₂(H₂O)]", "spin": "singlet", "shape": "trigonal bipyramidal", "donors": {"O": 2, "OH": 2, "H₂O": 1}, "free_energy_kJ_per_mol": 0}, {"form": "[MoO₂(OH)₂(H₂O)₂]", "spin": "singlet", "shape": "octahedral", "donors": {"O": 2, "OH": 2, "H₂O": 2}, "free_energy_kJ_per_mol": 9}]}, "its_clusters_with_outer_waters": [{"hydrogen_bonds_given_to_the_outer_waters": 4, "hydrogen_bonds_taken_from_them": 5, "ωB97M-V_charge_on_them_e": 0.09, "B3LYP-D4_bonds_to_the_centre_Å": {"O": [1.704, 1.709], "OH": [1.871, 1.904], "H₂O": [2.471]}, "ωB97M-V_chemical_potential_less_that_with_no_outer_waters_kJ_per_mol": 11.8}, {"hydrogen_bonds_given_to_the_outer_waters": 4, "hydrogen_bonds_taken_from_them": 5, "ωB97M-V_charge_on_them_e": 0.13, "B3LYP-D4_bonds_to_the_centre_Å": {"O": [1.706, 1.715], "OH": [1.875, 1.879], "H₂O": [2.465]}, "ωB97M-V_chemical_potential_less_that_with_no_outer_waters_kJ_per_mol": 10.9}]}, {"species": "C₆H₆O₂", "spin": "singlet", "the_ligands'_movable_protons_are_on": {"phenolic O": 2}, "most_positive_proton": {"on": "O", "ωB97M-V_charge_e": 0.426, "B3LYP-D4_bond_length_Å": 0.97}, "ωB97M-V_most_negative_donor's_charge_e": -0.57, "ωB97M-V_levels_eV": {"highest filled": -8.312, "lowest empty": 1.026}, "ωB97M-V_dipole_D": 3.54, "ωB97M-V_SMD_solvation_energy_kJ_per_mol": -33.1, "CCSD_T1_diagnostic": 0.0114, "B3LYP-D4_zero_point_energy_kJ_per_mol": 284.4, "symmetry_number": 1, "searched": {"relaxations by the learned potential": 132, "constitutions ranked by DFT": 1, "forms that DFT began to relax": 2}, "its_clusters_with_outer_waters": [{"hydrogen_bonds_given_to_the_outer_waters": 2, "hydrogen_bonds_taken_from_them": 3, "ωB97M-V_charge_on_them_e": 0.05, "ωB97M-V_chemical_potential_less_that_with_no_outer_waters_kJ_per_mol": 5.6}, {"hydrogen_bonds_given_to_the_outer_waters": 2, "hydrogen_bonds_taken_from_them": 3, "ωB97M-V_charge_on_them_e": 0.03, "ωB97M-V_chemical_potential_less_that_with_no_outer_waters_kJ_per_mol": 10.7}, {"hydrogen_bonds_given_to_the_outer_waters": 2, "hydrogen_bonds_taken_from_them": 3, "ωB97M-V_charge_on_them_e": 0.04, "ωB97M-V_chemical_potential_less_that_with_no_outer_waters_kJ_per_mol": 4.7}]}, {"species": "[MoO₂(C₆H₅O₂)(OH)(H₂O)]", "spin": "singlet", "coordination_number": 6, "shape": "distorted octahedral", "opposite_each_other": ["H₂O and O", "O and phenolic OH of C₆H₅O₂"], "bonds_to_the_centre": [{"donor": "phenolic O of C₆H₅O₂", "B3LYP-D4_lengths_Å": [1.963], "ωB97M-V_bond_orders": [0.63]}, {"donor": "phenolic OH of C₆H₅O₂", "B3LYP-D4_lengths_Å": [2.388], "ωB97M-V_bond_orders": [0.16]}, {"donor": "O", "B3LYP-D4_lengths_Å": [1.703, 1.706], "ωB97M-V_bond_orders": [1.73, 1.73]}, {"donor": "OH", "B3LYP-D4_lengths_Å": [1.916], "ωB97M-V_bond_orders": [0.77]}, {"donor": "H₂O", "B3LYP-D4_lengths_Å": [2.397], "ωB97M-V_bond_orders": [0.17]}], "ωB97M-V_charges_e": {"Mo": 1.87, "C₆H₅O₂": -0.37, "O, on average": -0.61, "OH": -0.4, "H₂O": 0.12}, "the_ligands'_movable_protons_are_on": {"phenolic O, bound to the centre": 1}, "most_positive_proton": {"on": "O", "ωB97M-V_charge_e": 0.445, "B3LYP-D4_bond_length_Å": 0.972}, "ωB97M-V_levels_eV": {"highest filled": -8.433, "lowest empty": 0.033}, "ωB97M-V_dipole_D": 12.68, "ωB97M-V_SMD_solvation_energy_kJ_per_mol": -129.3, "CCSD_T1_diagnostic": 0.0203, "B3LYP-D4_zero_point_energy_kJ_per_mol": 374.8, "symmetry_number": 0.5, "searched": {"relaxations by the learned potential": 528, "constitutions ranked by DFT": 61, "forms that DFT began to relax": 16}, "other_forms": [{"form": "[MoO₂(C₆H₅O₂)(OH)(H₂O)₂]", "spin": "singlet", "shape": "octahedral", "donors": {"phenolic O of C₆H₅O₂": 1, "O": 2, "H₂O": 2, "OH": 1}, "the_ligands'_movable_protons_are_on": {"phenolic O": 1}, "free_energy_above_it_with_no_outer_waters_kJ_per_mol": {"ωB97M-V": 19.3, "PBE0-D3(BJ)": 18.9, "r²SCAN-D4": 15.7, "LC-ωPBE-D3(BJ)": 22.5}}, {"form": "[MoO₂(C₆H₅O₂)(OH)]", "spin": "singlet", "shape": "trigonal bipyramidal", "donors": {"phenolic OH of C₆H₅O₂": 1, "phenolic O of C₆H₅O₂": 1, "OH": 1, "O": 2}, "the_ligands'_movable_protons_are_on": {"phenolic O, bound to the centre": 1}, "free_energy_above_it_with_no_outer_waters_kJ_per_mol": {"ωB97M-V": 3.9, "PBE0-D3(BJ)": 0.0, "r²SCAN-D4": 7.6, "LC-ωPBE-D3(BJ)": 1.8}}], "B3LYP-D4_harmonic_wavenumbers_cm⁻¹": "42 74 92 138 160 170 187 194 209 225 248 257 282 308 325 337 372 442 459 483 536 569 586 600 612 644 752 756 765 816 879 881 913 963 974 1007 1038 1105 1148 1155 1232 1290 1298 1382 1490 1523 1585 1643 1659 3186 3194 3202 3208 3744 3752 3762 3819", "B3LYP-D4_atoms_Å": "Mo 0.000 0.000 0.000; O 2.136 0.357 1.008; C 3.000 1.051 0.194; C 4.326 1.345 0.480; C 5.064 2.075 -0.463; C 4.469 2.493 -1.659; C 3.131 2.185 -1.939; C 2.391 1.457 -1.005; O 1.104 1.100 -1.195; H 4.770 1.009 1.420; H 6.108 2.317 -0.256; H 5.051 3.062 -2.387; H 2.657 2.497 -2.872; O -0.704 1.203 0.984; O -0.019 -1.395 1.312; O -1.203 -0.429 -1.126; O 1.367 -1.692 -1.006; H 2.560 -0.134 1.731; H 0.259 -2.274 1.004; H 2.252 -1.767 -0.612; H 1.522 -1.538 -1.952", "forms_compared_with_outer_waters": {"about": "Each is from its own search, and as DFT left it. Their free energies are by ωB97M-V and the learned potential's vibrations, and are unsure by about 10 kJ/mol. ", "forms": [{"form": "[MoO₂(C₆H₅O₂)(OH)(H₂O)]", "spin": "singlet", "shape": "octahedral", "donors": {"phenolic OH of C₆H₅O₂": 1, "phenolic O of C₆H₅O₂": 1, "O": 2, "OH": 1, "H₂O": 1}, "the_ligands'_movable_protons_are_on": {"phenolic O, bound to the centre": 1}, "free_energy_kJ_per_mol": 0}, {"form": "[MoO₂(C₆H₅O₂)(OH)(H₂O)₂]", "spin": "singlet", "shape": "octahedral", "donors": {"phenolic O of C₆H₅O₂": 1, "O": 2, "H₂O": 2, "OH": 1}, "the_ligands'_movable_protons_are_on": {"phenolic O": 1}, "free_energy_kJ_per_mol": 37}]}, "its_clusters_with_outer_waters": [{"hydrogen_bonds_given_to_the_outer_waters": 4, "hydrogen_bonds_taken_from_them": 3, "ωB97M-V_charge_on_them_e": 0.23, "B3LYP-D4_bonds_to_the_centre_Å": {"phenolic O of C₆H₅O₂": [1.983], "phenolic OH of C₆H₅O₂": [2.337], "O": [1.712, 1.721], "OH": [1.895], "H₂O": [2.297]}, "ωB97M-V_chemical_potential_less_that_with_no_outer_waters_kJ_per_mol": -30.5}], "the_first_cluster's_B3LYP-D4_atoms_Å": "Mo 0.000 0.000 0.000; O 2.105 0.296 0.970; C 2.993 0.920 0.145; C 4.338 1.145 0.425; C 5.124 1.802 -0.535; C 4.561 2.225 -1.744; C 3.207 1.995 -2.019; C 2.420 1.337 -1.070; O 1.119 1.047 -1.258; H 4.763 0.807 1.372; H 6.181 1.984 -0.328; H 5.180 2.737 -2.484; H 2.755 2.312 -2.962; O -0.572 1.305 0.965; O -0.143 -1.356 1.316; O -1.264 -0.348 -1.100; O 1.235 -1.682 -0.959; H 2.529 -0.279 1.704; H -0.271 -2.327 1.042; H 1.939 -2.072 -0.378; H 1.696 -1.459 -1.802; O 4.640 0.567 4.156; H 5.526 0.708 3.787; H 4.114 1.358 3.877; O 0.503 1.672 3.572; H 0.545 0.722 3.822; H 0.114 1.653 2.673; O 3.117 -1.198 2.783; H 3.746 -0.628 3.299; H 2.318 -1.307 3.350; O -0.620 -3.830 0.650; H -1.063 -3.685 -0.218; H 0.230 -4.293 0.450; O -1.933 -3.054 -1.675; H -1.714 -2.103 -1.589; H -1.504 -3.333 -2.498; O 3.018 2.634 3.361; H 3.182 2.797 2.419; H 2.089 2.274 3.410; O 3.301 -2.740 0.455; H 3.364 -2.263 1.309; H 3.979 -2.347 -0.149; O 3.373 4.869 4.961; H 4.115 4.644 5.541; H 3.255 4.074 4.389; O 4.909 -1.593 -1.453; H 5.137 -0.707 -1.128; H 4.199 -1.435 -2.115; O 0.629 -1.103 3.875; H 0.246 -1.258 2.972; H 0.128 -1.664 4.486; O 2.738 -1.211 -3.201; H 2.708 -0.325 -3.596; H 2.637 -1.828 -3.943; O 1.815 -5.012 0.145; H 2.069 -5.683 0.795; H 2.434 -4.258 0.291"}], "run_times": ["a search by a learned potential (OrbMol-v2, with a cheap continuum), with single points by B3LYP-D4 in C-PCM water in PySCF, 4 runs (3 to 24 atoms): 18 to 716 s each on 8 vCPUs (AMD EPYC).", "relaxation of the likeliest forms by B3LYP-D4 in C-PCM water, in PySCF, 5 runs (13 to 24 atoms): 57 to 748 s each on 8 vCPUs (AMD EPYC, Intel Xeon).", "a search by a learned potential (OrbMol-v2, with a cheap continuum), with single points and forces by B3LYP-D4 in C-PCM water in PySCF, 3 runs (16 to 27 atoms): 176 to 1,126 s each on 8 vCPUs (AMD EPYC, Intel Xeon).", "relaxation of the likeliest forms by B3LYP-D4 in C-PCM water, in PySCF, 2 runs (3 to 14 atoms): 17 to 51 s each on 4 vCPUs (AMD EPYC).", "vibrations by B3LYP-D4 in C-PCM water, in PySCF, 4 runs (3 to 14 atoms): 5 to 352 s each on 4 vCPUs (AMD EPYC).", "def2-TZVPD single points in PySCF, in four functionals in SMD water, and in ωB97M-V also in C-PCM and a vacuum, 14 runs (3 to 21 atoms): 11 to 1,289 s each on 4 vCPUs (AMD EPYC).", "vibrations by B3LYP-D4 in C-PCM water, in PySCF, 4 runs (13 to 24 atoms): 215 to 844 s each on 16 vCPUs (AMD EPYC).", "a search for forms with more bound waters by a learned potential (OrbMol-v2, with a cheap continuum), with single points by B3LYP-D4 in C-PCM water in PySCF, 2 runs (16 to 27 atoms): 39 to 76 s each on 8 vCPUs (AMD EPYC, Intel Xeon).", "a search of outer waters by a learned potential (OrbMol-v2, with a cheap continuum), 9 runs (46 to 60 atoms): 706 to 1,592 s each on 32 vCPUs (AMD EPYC).", "relaxation with outer waters by B3LYP-D4 in C-PCM water, in PySCF, 13 runs (46 to 57 atoms): 470 to 1,346 s each on 16 vCPUs (AMD EPYC, Intel Xeon).", "a search of outer waters by a learned potential (OrbMol-v2, with a cheap continuum), with a closed-shell stand-in for the centre, 6 runs (46 to 60 atoms): 725 to 1,885 s each on 32 vCPUs (AMD EPYC, Intel Xeon).", "def2-TZVPD single points in PySCF, in three functionals in SMD water, 7 runs (46 to 50 atoms): 753 to 1,210 s each on 16 vCPUs (AMD EPYC, Intel Xeon).", "vibrations with outer waters by B3LYP-D4 in C-PCM water, in PySCF, 13 runs (46 to 57 atoms): 984 to 2,486 s each on 32 vCPUs (AMD EPYC, Intel Xeon).", "def2-TZVPD single points in PySCF, in four functionals in SMD water, and in ωB97M-V also in C-PCM and a vacuum, 3 runs (24 atoms): 727 to 957 s each on 8 vCPUs (AMD EPYC, Intel Xeon).", "def2-TZVPD single points in PySCF, in three functionals in SMD water, 2 runs (57 to 60 atoms): 1,252 to 1,559 s each on 32 vCPUs (Intel Xeon).", "relaxation with outer waters by B3LYP-D4 in C-PCM water, in PySCF, 2 runs (60 atoms): 1,205 to 1,212 s each on 32 vCPUs (AMD EPYC, Intel Xeon)."]}